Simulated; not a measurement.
{"formula": "Mg2InGa2", "space_group": "P4/mbm", "property": "relaxed structure and formation energy", "method": {"name": "r²SCAN", "program": "dft", "known_error": "On alloys and other crystals with few anions or none in our tests, it missed measured formation enthalpies by 0.05 eV per atom and volumes by 1.5% on average. Its competing phases and elements may have used any of our builds. Put on one zero, their energies agreed within 0.13 meV per atom in nine of ten, but about one magnetic run in fifty ended in another state."}, "notes": ["A learned potential took the relaxation's first steps, and DFT finished it. No distortion of lower symmetry was looked for, except any that an order of spins or orbitals brings, so the crystal may be unstable against one.", "The hull is built from a list of measured and predicted phases of these elements, in the same method. Most of those were relaxed by a learned potential and then loosely by DFT, which in a few left the potential's cell as it was.", "The states at the Fermi level are averaged over about 0.1 eV.", "The formation energy is relative to hcp Mg, tetragonal In and α-Ga.", "Our list of phases has no other structure of this formula, so none was compared."], "values": {"formation_energy_eV_per_atom": -0.09, "energy_above_hull_meV_per_atom": 66, "cohesive_energy_eV_per_atom": 2.39, "band_gap_eV": 0.0, "states_at_fermi_level_per_eV_per_atom": 0.34, "unenhanced_sommerfeld_coefficient_mJ_per_K2_per_mol_of_atoms": 0.81, "density_g_per_cm3": 4.99, "volume_Å3_per_atom": 20.17, "magnetic_order": "none", "dimensions_of_bonding": 3, "is_polar": false, "nearest_neighbours_Å": {"Ga–Ga": 2.62, "Mg–Ga": 2.78, "In–In": 3.18}, "neighbours": {"Mg": "6 Ga (2 at 2.78 and 4 at 2.90 Å), 2 Mg at 3.18 Å and 4 In at 3.32 Å", "In": "2 In at 3.18 Å, 4 Ga at 3.19 Å and 8 Mg at 3.32 Å", "Ga": "3 Ga (1 at 2.62 and 2 at 3.18 Å), 6 Mg (2 at 2.78 and 4 at 2.90 Å) and 2 In at 3.19 Å"}, "lowest_mixture_of_other_formulas": [{"formula": "MgInGa", "space_group": "F-43m", "share_of_atoms": 0.6, "formation_energy_eV_per_atom": -0.144, "structure_is_from": "Alexandria"}, {"formula": "MgGa", "space_group": "Cmcm", "share_of_atoms": 0.4, "formation_energy_eV_per_atom": -0.173, "structure_is_by_analogy": true}], "energy_above_that_mixture_meV_per_atom": 66}, "structure": {"cell": {"a": 7.964, "c": 3.18}, "sites": [["Mg", "4g", 0.1817, 0.6817, 0], ["In", "2b", 0, 0, 0.5], ["Ga", "4h", 0.3838, 0.8838, 0.5]], "relaxed_in": "r²SCAN", "before_relaxation": {"source": "a calculated one from the Alexandria database", "space_group": "P4/mbm", "cell": {"a": 8.048, "c": 3.241}, "sites": [["Mg", "4g", 0.1798, 0.6798, 0], ["In", "2b", 0, 0, 0.5], ["Ga", "4h", 0.3823, 0.8823, 0.5]]}}, "notes_on_the_results": {"notes": ["No moments survive from a start with parallel spins."]}, "run_times": {"relaxation_and_ground_state": ["The learned potential PET-MAD, first guess at the structure, which DFT may not use (10 atoms): 11 s on 4 vCPUs (Intel Xeon).", "r²SCAN single point, 3 runs (10 atoms): from 9 s (192 k-points, light settings) to 17 s (192 k-points, spin-polarised, light settings) on 4 vCPUs (AMD EPYC), summing to 38 s.", "r²SCAN relaxation, 2 runs (10 atoms): 10 s (192 k-points, 7 steps) and 15 s (450 k-points, 9 steps) on 16 vCPUs (AMD EPYC).", "r²SCAN single point with band energies (10 atoms, 216 k-points, bands at 138 k-points): 8 s on 16 vCPUs (AMD EPYC).", "Together these used 12 vCPU-minutes."]}}